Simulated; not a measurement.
{"formula": "BaFe2S4", "space_group": "I4/m", "property": "vacancy", "of": {"defect": "Ba vacancy", "charge": 0}, "method": {"name": "r²SCAN supercell, relaxed in a fixed cell", "program": "dft", "known_error": "In 25 pure metals the vacancy's energy was 0.3 eV from the measured one on average and up to 1.1 eV off, and five vacancies other than O's in compounds with a gap were 0.2 to 1.1 eV too low; no alloy or metallic compound was checked, and of magnetic compounds only two oxides, whose O vacancies were 0.3 and 0.9 eV too high."}, "notes": ["Only the neutral defect was calculated, though in a crystal with a gap a charged one may cost less.", "The remaining notes are on the crystal's structure and ground state.", "A real form can lie above another if it is made at high pressure or temperature. DFT can also misrank two forms, as r²SCAN puts rutile above anatase, and hcp Co above bcc.", "r²SCAN can choose the wrong magnetic order, or give one to a crystal that really has none."], "caution": "The crystal's structure or ground state is in some doubt; see the notes after the results.", "structure": {"cell": {"a": 7.752, "c": 5.351}, "sites": [["Ba", "2a", 0, 0, 0], ["Fe", "4d", 0, 0.5, 0.25], ["S", "8h", 0.1945, 0.3801, 0]], "relaxed_in": "r²SCAN", "starting_structure": "a calculated one from the Materials Project"}, "values": {"formation_energy_with_its_atom_put_in_its_element_eV": null, "element_as": null, "change_of_net_moment_muB": null}, "ground_state": {"method": "r²SCAN", "program": "dft", "energy_above_hull_meV_per_atom": 9, "magnetic_order": "antiferromagnetic"}, "notes_on_the_results": {"notes": ["Its energy isn't settled. Of the 38 atoms over 5.4 Å away, it moves 4 by more than the 0.5 Å that is allowed. The largest such move is Ba's 0.66 Å, so the supercell may be too small for it, or the crystal unstable. In a supercell of 63 atoms that repeats every 11.0 Å, the calculation gave 7.04 eV for the vacancy, against bcc Ba (space group Im-3m). That is after 0.04 eV was taken off, by an estimate, for electrons or holes that crowd the bands. The vacancy is set against the supercell relaxed without it, which lies 0.09 eV under the undistorted crystal. The cell's net moment changed by 0.06 μB. A lone vacancy's energy in this crystal may be very different, so nothing here counts as a value. A learned potential (PET-OMat) gave DFT its first guess. Three further starting structures for DFT had a new bond between two of the vacancy's anions. Those gave no clearly lower form.", "The remaining notes are on the crystal's structure and ground state.", "The crystal lies 9 meV per atom above another structure of this formula, one from the Materials Project in space group I422.", "Without a U, the gap in r²SCAN of a compound with moments on an open d shell can be several times too narrow."]}, "run_times": {"this_property": ["The learned potential PET-OMat, relaxations of a supercell with a vacancy (62 atoms, 1 defect position): 52 s on 16 vCPUs (Intel Xeon).", "r²SCAN relaxation in a fixed cell, 6 runs (4 k-points, spin-polarised): from 34 s (62 atoms, 7 steps) to 2.1 min (62 atoms, 10 steps) on 16 vCPUs, summing to 7.7 min.", "r²SCAN single point, 8 runs (spin-polarised): from 16 s (62 atoms, 4 k-points) to 75 s (63 atoms, 12 k-points) on 16 vCPUs, summing to 5.5 min.", "r²SCAN single point, 2 runs (7 atoms, spin-polarised): 8 s (36 k-points) and 16 s (108 k-points) on 4 vCPUs (AMD EPYC).", "Together these used 3.8 vCPU-hours.", "Its runs, timed or not, include those on the perfect crystal, but not any shared ones behind its element's energy."]}}